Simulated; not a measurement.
{"formula": "KHoZnSe3", "space_group": "Cmcm", "property": "band gap", "method": {"name": "HSE06, without phonons or spin–orbit coupling", "program": "our DFT code", "known_error": "In our tests on six semiconductors with 4f electrons in the core, HSE06's gap was narrower than the measured one, mostly an edge of absorption, by 0.35 eV on average and by up to 0.6."}, "notes": ["Real 4f levels can lie within the gap, and absorb light below it.", "Coordinates of k are in the reciprocal axes of the conventional cell.", "The remaining notes are on the crystal's structure and ground state.", "Ho is calculated as trivalent, with its 4f electrons held in the core, so their moment and levels are left out. Its PAW file is pslibrary's, regenerated with an added f projector that was set by agreement with VASP."], "values": {"band_gap_eV": 2.99, "gap_type": "indirect", "valence_top_at": "Γ", "conduction_bottom_at": "zone-boundary point k = (0, 1, 0)", "least_direct_gap_eV": 3.07, "least_direct_gap_at": "Γ"}, "structure": {"cell": {"a": 4.076, "b": 14.421, "c": 10.795}, "sites": [["K", "4c", 0, 0.2534, 0.25], ["Ho", "4a", 0, 0, 0], ["Zn", "4c", 0, 0.5381, 0.25], ["Se", "4c", 0, 0.934, 0.25], ["Se", "8f", 0, 0.3709, 0.5618]], "relaxed_in": "r²SCAN+rVV10", "starting_structure": "a calculated one from the Alexandria database"}, "ground_state": {"method": "r²SCAN+rVV10", "program": "our DFT code", "energy_above_hull_meV_per_atom": 16, "band_gap_eV": 2.51, "magnetic_order_without_4f_moments": "none"}, "run_times": {"this_property": ["Our DFT code, HSE06 single point with band energies (12 atoms, 48 k-points, bands at 1 k-point): 2.4 min on 16 vCPUs (Intel Xeon)."]}}